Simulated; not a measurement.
{"formula": "CuScO2", "space_group": "R-3m", "property": "a calculation that gave no result", "of": {"calculation": "a search for hops in a learned potential", "settings": {"ion": "Cu", "by": "interstitial"}}, "method": {"name": "a search for hops in a learned potential, for the crystal as relaxed in r²SCAN", "program": "UPET 0.3.1, and the DFT code"}, "notes": ["The remaining notes are on the crystal's structure and ground state.", "r²SCAN binds monovalent Cu in oxides too weakly against divalent Cu and the metal, by about 0.1 eV for each Cu atom in our test against measurement. So it makes Cu₂O unstable against CuO and Cu, though the real one is stable.", "r²SCAN puts Cu's and Ag's filled d levels too high, so such a compound's gap is typically 0.8 to 1.5 eV too narrow, and can close."], "structure": {"cell": {"a": 3.216, "c": 17.031}, "sites": [["Cu", "3a", 0, 0, 0], ["Sc", "3b", 0, 0, 0.5], ["O", "6c", 0, 0, 0.107]], "relaxed_in": "r²SCAN", "starting_structure": "a measured one from the Crystallography Open Database"}, "ground_state": {"method": "r²SCAN", "program": "dft", "energy_above_hull_meV_per_atom": 12, "magnetic_order": "none"}, "notes_on_the_results": {"notes": ["No barrier is given for interstitial Cu in all three directions, since the search in the learned potential failed to reach the saddle of a hop that may decide the barrier, and a second search, in PET-OMat, gave no sound path either. So DFT had no sound path to calculate. The search ran in the learned potential PET-MAD, in a supercell of 64 atoms that repeats every 9.3 Å, with the crystal's lattice held. The interstitial and its saddles were then relaxed again in a cell of 256 atoms (15.9 Å), whose energies are given. The potential has no notion of charge. The interstitial can rest in several forms. Form A is at (0.67, 0.33, 0.04), with 3 O at 2.16 Å and 3 Sc at 2.89 Å. Form B, which is 0.28 eV higher, is a pair of Cu atoms 2.29 Å apart that share one Cu site. Energies are counted from the interstitial's lowest form. The interstitial's lowest hops are one from form A to form B, in which 2 atoms move together, by 1.19 and 1.00 Å, with its saddle at 0.29 eV; one from form A to form B, in which 2 atoms move, but not in step, by 2.64 and 1.11 Å, at 0.34 eV; one from form B to form B, in which 3 atoms move, but not in step, by 1.69, 1.19 and 1.11 Å, at 0.34 eV; one from form A to form A, of 2.33 Å, at 0.35 eV; one from form A to form A, in which 2 atoms move, but not in step, by 4.96 and 1.99 Å, at 0.35 eV. Of 40 candidate hops, 14 were followed to a saddle. As the potential relaxes them, without DFT, the hops that it followed to a saddle cross the crystal in all three directions at 4.65 eV, which is at best an upper limit. That figure doesn't count as a value. Halfway along, and roughly relaxed by the potential in the smaller cell, one hop whose saddle wasn't reached lies at 0.59 eV. The search broke down there, so that is no result. Its band had its highest image at 8.38 eV when given up, which is no result either. The search was then repeated with PET-OMat as the potential. As the potential relaxes them, without DFT, the hops that it followed to a saddle cross the crystal in all three directions at 4.06 eV, which is at best an upper limit. That figure doesn't count as a value. Halfway along, and roughly relaxed by the potential in the smaller cell, one hop whose saddle wasn't reached lies at 3.37 eV. The search broke down there, so that is no result. Its band had its highest image at 4.29 eV when given up, which is no result either. Every barrier, place, length and energy here, but the perfect crystal's, comes from structures that the learned potential relaxed and DFT didn't. Fixed settings of the search for hops, unless a run says otherwise: BFGS relaxes the defect's forms to 0.015 eV/Å or for 150 steps, whichever comes first. Each hop is first relaxed halfway along, in up to 5 of the roomiest ways past the atoms in between. Only hops that may bear on a barrier, and a few more, get a band, by one of those ways. Another way gets one only if its middle lies below that band's top, so a lower way can be missed. A band starts with 5 to 9 images between its ends, and has springs of 1 eV/Å² and the improved tangent. FIRE moves it to 0.3 eV/Å or for 25 steps, and then, with its top image climbing and looser limits for the others, to 0.04 eV/Å or for 80 steps. A band that passes a resting place is split there. A top image that hasn't settled is then moved on its own, by BFGS. A hop is given up if its ends relax to other places, if over 0.12 eV/Å is left on its top image, or if an atom jumps over 2.2 Å between images. In a larger cell BFGS relaxes each form and saddle to 0.01 eV/Å or for 110 steps, with a saddle kept from moving along its band. Any band still running 120 minutes into the search is stopped, and so is any relaxation at 180 minutes. In the supercell the potential has 0.28 eV for the saddle that limits its own easiest path, and on the same structures, with no atom moved, a second potential, PET-OMat, has 0.14 eV."]}, "run_times": {"this_calculation": ["The learned potential PET-MAD, relaxations and nudged elastic bands for an interstitial's hops, then single points of the smaller cell in PET-OMat (65 atoms, at least 14 paths, minima and saddles relaxed again with 257 atoms): 2.1 h on 16 vCPUs (AMD EPYC).", "The learned potential PET-OMat, relaxations and nudged elastic bands for an interstitial's hops, then single points of the smaller cell in PET-MAD (65 atoms, at least 27 paths, minima and saddles relaxed again with 257 atoms): 91 min on 16 vCPUs (Intel Xeon).", "Together these used 58 vCPU-hours."]}}